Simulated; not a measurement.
{"formula": "La3PtAg2", "space_group": "Cmmm", "property": "optical response and colour of a metal", "method": {"name": "r²SCAN", "program": "dft", "known_error": "In our tests on 21 metals, its reflectance near 633 nm missed the measured one by 4 percentage points in the median, but by 19 to 28 in copper, TiN and AuAl₂, and in an earlier test by 38 in VN."}, "notes": ["The spectrum is that of independent particles, without local fields or spin–orbit coupling. The free electrons' damping isn't calculated, but taken as 0.1 eV. The transitions between bands are smeared by 0.1 eV, and their lifetimes, which would smooth peaks and dips, are left out.", "A reflectance is a flat surface's at normal incidence, and the colour is that of its mirror reflection in daylight. They and ε are means over polarisations. The film is free-standing and has that mean ε, and the sunlight is AM1.5G. The sphere is far smaller than the wavelength, and a value for a range is a mean over photon energy. The dip is the lowest clear local minimum from 390 to 750 nm, and its place is only rough.", "r²SCAN puts the filled d bands of Ag too high, so any transitions from them begin too low, in a true metal by some tenths of an eV. r²SCAN misplaces the f levels of La, so the transitions from or to them are unreliable.", "The lowest plasmon is taken as the first energy at which ε₁ rises through zero with an ε₂ under 2, or under 5 if that zero is sharp. The strongest peak of energy loss can lie far higher. Over 8 eV ε₁ often grazes zero, so the plasmon can be many eV wide, and another zero could have counted. Its energy hasn't been tested against measurement."], "values": {"unscreened_plasma_energy_of_free_electrons_eV": 3.63, "least_unscreened_plasma_energy_over_polarisations_eV": 3.21, "polarisation_of_plasmon_and_onset": "along a", "lowest_plasmon_eV": 10.99, "interband_onset_eV": null, "reflectance_percent": {"450 nm": 45, "550 nm": 53, "633 nm": 49, "650 nm": 49}, "permittivity_at_633_nm": {"ε1": -0.96, "ε2": 13}, "dip_in_reflectance": {"wavelength_nm": 600, "reflectance_percent": 48}, "interband_ε2": {"0.5 eV": 75, "0.75 eV": 37, "1 eV": 24, "1.25 eV": 18, "1.5 eV": 13, "2 eV": 13, "3 eV": 7.6, "5 eV": 7.3}, "plasmonic_quality_−ε1/ε2_at_633_nm": 0.07, "colour_CIELAB": {"L*": 77, "a*": -8, "b*": 6, "C*": 11}, "sunlight_absorbed_by_an_opaque_piece_percent": 41, "daylight_through_a_10_nm_film_percent": 31, "width_of_hyperbolic_range_eV": 0.0, "absorption_of_a_small_sphere_in_water_um2_per_um3": {"400 to 700 nm": 25, "700 to 1350 nm": 8.1}, "mean_interband_ε2_from_800_to_2500_nm": 29}, "structure": {"cell": {"a": 5.228, "b": 15.969, "c": 7.608}, "sites": [["La", "4k", 0, 0, 0.2454], ["La", "8n", 0, 0.3245, 0.2283], ["Pt", "4i", 0, 0.1481, 0], ["Ag", "2b", 0.5, 0, 0], ["Ag", "2c", 0.5, 0, 0.5], ["Ag", "4j", 0, 0.1675, 0.5]], "relaxed_in": "r²SCAN", "starting_structure": "a calculated one from the Alexandria database"}, "ground_state": {"method": "r²SCAN", "program": "dft", "energy_above_hull_meV_per_atom": 44, "magnetic_order": "none"}, "notes_on_the_results": {"notes": ["The free electrons' plasma energy is 3.63 eV (4.0 along a, 3.6 along b and 3.2 along c). The plasmon is given for light polarised along a, where the crystal conducts best. That polarisation's ε₁ first rises through zero at 1.81 eV, but with an ε₂ of 12 that is too damped to count as a plasmon. The lowest zero that is sharp, or has little loss, is the plasmon at 10.99 eV.", "Up to 8 eV, the mean ε₂ of the transitions between bands has local peaks of 15 at 2.2 eV and 8.7 at 5.4 eV. For light polarised along a, the ε₂ of the transitions between bands is already over 1 at 0.3 eV, the lowest energy that is looked at, so no onset is given. A clear window, in which it stays under 1 just above the plasmon, is looked for only where the plasmon lies under 5 eV.", "At 633 nm, depending on the polarisation, it reflects 49% along a, 47% along b and 50% along c, a contrast of 3 points.", "The absorption of a small sphere of it in water has no strong, clear peak between 0.5 and 5 eV, but rises to 56 μm² per μm³ by 5 eV. The sphere's plasmon needs ε₁ near −3.5 and a small ε₂.", "From 4.71 eV to 5.04 eV, ε₁ is negative for one polarisation and positive for another, and that is the widest of several such stretches. But to count as hyperbolic it has to be larger in size than ε₂ in both, and no such range is 0.05 eV wide. Within that stretch it comes nearest at 4.92 eV, where ε is −0.24 + 7.7i along a, 0.36 + 7.6i along b and 0.92 + 6.7i along c."]}, "run_times": {"this_property": ["r²SCAN single point with independent-particle optics (12 atoms, 192 k-points, 96-point k-mesh for the optics, 261 bands, k·p interpolation between the k-points): 4.6 min on 4 vCPUs (AMD EPYC)."]}}